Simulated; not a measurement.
{"material": "amorphous SiO₂/largely crystalline HfO₂ with an oxide layer of 75% Sn and 25% Ga", "family": "dipole layers between amorphous silica and largely crystalline hafnia", "design": {"dopant": "Sn", "codopant": "Ga", "share": 25}, "added_cations_1e14_per_cm2": {"Ga": 1.81, "Sn": 5.44}, "method": "Learned potentials made this structure. NEP89 quenched the two films, and PET-MAD relaxed them, and then, with every mass set to 25 u, melted the middle of the stack at 5000 K, held it at 3200 K for 4.5 ps, cooled it to 1400 K in 9 ps and then to 100 K, and relaxed it. r²SCAN at 500 eV (PAW, Γ point, dipole correction) then relaxed it for up to 12 steps, towards 0.12 eV/Å. Atoms tagged 0 stayed where the potentials put them, and those tagged 2 moved as one body. The undoped stacks' and crystalline oxides' values were calculated beforehand in the DFT code, with the same PAW files. A threshold shift is the vacuum step of a blank, which is the same stack with a layer of HfO₂, less this stack's.", "check_against_measurements": "This method missed its check: for six elements, differences between mean shifts were 0.32 V off, where 0.25 was allowed and predicting no change gives 0.44. That supports a large change's direction, and not its size. The other quantities are unchecked. No measured shift was compared for Ga. No measured shift was compared for Sn.", "limits": "There is no silicon channel, gate metal or fixed charge, and the layer was put at the interface by hand. The potentials have no explicit long-range electrostatics. PET-MAD's energies favour large dipoles more than r²SCAN's do, so it probably exaggerates differences between layers. The slab's free faces can set its gap. The melt's height is fixed by an assumed volume for each oxide, which the added thickness mostly repeats.", "note": "This is one small glass. Its step scatters from glass to glass by 0.6 to 1.2 V, depending on the layer, so only the mean of many is a prediction. A state's shares are as the DFT code divides it among the atoms, and another division would give other shares.", "zero_of_the_shifts": "The blank only adds HfO₂ to HfO₂, which should shift nothing, yet its vacuum step lies 0.26 ± 0.05 V from that of the stack with no layer, for an unknown cause. So the zero of these shifts is unsure by about that much, and those from the blank were mostly more negative than the measured ones.", "threshold_shift_of_all_cells_V": {"mean": 0.114, "standard_error": 0.069, "cells": 120, "mean_from_the_stack_with_no_layer": 0.375}, "left_out_of_the_mean_because": "the gap was under 0.2 eV", "r2SCAN": {"vacuum_step_hafnia_less_silica_eV": -0.727, "slab_gap_eV": 0.008, "highest_filled_state_shares": {"Si": 0.03, "O": 0.7, "Hf": 0.01, "Sn": 0.26, "Ga": 0.01}, "lowest_empty_state_shares": {"Si": 0.0, "O": 0.92, "Hf": 0.03, "Sn": 0.04, "Ga": 0.0}, "threshold_shift_V": -0.124, "largest_force_left_eV_per_angstrom": 0.561, "dopants": {"Ga": {"effective_coordination_number": 4.33, "oxygen_bond_angstrom": 1.89, "share_of_its_oxygens_on_Si": 0.71, "share_of_its_oxygens_on_Hf": 0.14}, "Sn": {"effective_coordination_number": 4.68, "oxygen_bond_angstrom": 2.069, "share_of_its_oxygens_on_Si": 0.38, "share_of_its_oxygens_on_Hf": 0.62}}, "Si_O_Si_bridges": 42, "oxygens_on_one_Si": 13, "O_O_bonds": 0}, "structure_from_the_learned_potentials": {"cell_angstrom": [10.5, 10.5, 29.0], "elements": "Si O Si O O O O O O Si O O O O Si Si O Si O Si O O O O Si O Si Si O O Si O O Si Si Si O O O Si O Si O O O Si Si Si Si O O O O O O O O O O O Si Si O O Si O O Si O O O O O O O Hf Hf O O Hf O O O Hf O O Hf O Hf O O Hf O Hf O O Hf Hf O O Hf O O Hf O O O O Hf Hf Hf O O O O O Hf O Hf O O O O O O O O Hf Hf O O O Hf Hf Hf O O O O O O Hf Hf O Sn O Sn O O Sn O Sn O O O Sn Sn O O Ga O O O O Ga O O", "tags": "00010100001101010001111001111001111101100101001000011001000111011110001111212111112121212121211111221211212122221112212222211211122122121222122211111111111111111111111", "positions_angstrom": [[9.522, 5.212, 6.404], [1.116, 10.161, 7.615], [8.882, 2.516, 6.397], [0.296, 3.979, 11.3], [2.77, 6.05, 5.572], [4.987, 4.262, 11.901], [8.828, 3.955, 5.62], [6.67, 3.954, 8.97], [2.35, 8.626, 5.69], [1.227, 9.735, 6.025], [9.932, 9.091, 13.115], [5.705, 6.047, 13.691], [7.623, 1.512, 6.13], [4.629, 8.226, 10.097], [9.323, 7.994, 6.344], [3.438, 4.55, 9.144], [2.025, 3.406, 5.309], [4.542, 7.228, 8.855], [2.175, 1.933, 7.36], [2.738, 0.527, 11.571], [8.549, 0.548, 10.594], [0.103, 1.316, 9.009], [10.272, 9.406, 9.693], [5.944, 7.46, 8.036], [6.15, 8.318, 6.656], [3.159, 3.879, 13.523], [5.923, 7.655, 14.102], [9.822, 7.846, 9.528], [2.496, 0.671, 9.889], [8.635, 5.38, 7.772], [1.447, 2.0, 5.903], [6.012, 2.351, 13.447], [6.032, 2.162, 10.869], [7.603, 1.836, 13.437], [9.242, 3.95, 11.728], [0.975, 5.454, 11.009], [1.71, 0.561, 5.182], [4.176, 3.141, 9.369], [5.81, 8.37, 12.541], [3.375, 7.465, 6.14], [9.518, 6.581, 5.562], [5.048, 2.648, 12.121], [7.717, 8.217, 6.236], [4.547, 5.71, 9.354], [3.365, 7.484, 7.765], [2.111, 4.739, 6.285], [10.3, 5.681, 13.661], [8.258, 4.146, 8.747], [6.875, 0.624, 7.296], [3.033, 4.495, 7.581], [9.944, 7.774, 7.85], [0.309, 1.468, 14.926], [9.571, 9.624, 16.077], [5.924, 9.937, 6.749], [8.842, 2.826, 7.995], [8.488, 7.934, 10.533], [4.935, 7.755, 5.685], [0.576, 4.932, 6.784], [10.242, 9.147, 5.656], [0.244, 6.597, 10.062], [9.383, 0.246, 9.251], [5.732, 2.68, 9.372], [5.98, 1.523, 8.289], [2.867, 5.978, 14.949], [4.355, 8.292, 11.712], [8.622, 4.361, 10.289], [7.418, 7.814, 14.614], [1.67, 0.915, 8.512], [10.326, 1.927, 6.025], [8.086, 10.448, 8.142], [2.266, 4.963, 10.165], [3.732, 1.747, 11.971], [7.095, 1.563, 17.455], [6.846, 6.36, 18.244], [1.435, 4.709, 23.814], [8.488, 5.185, 18.562], [8.44, 6.154, 22.283], [9.681, 6.824, 17.8], [10.156, 4.105, 19.228], [8.86, 7.819, 16.043], [1.38, 6.146, 20.052], [1.925, 6.835, 17.559], [6.683, 2.318, 21.808], [8.446, 10.419, 17.864], [1.428, 2.265, 23.751], [4.41, 7.595, 17.668], [3.184, 3.561, 23.39], [9.504, 9.397, 19.154], [6.685, 3.568, 23.394], [3.368, 5.041, 18.584], [4.938, 9.959, 23.81], [3.184, 7.153, 19.416], [10.182, 7.561, 21.792], [10.333, 7.724, 19.617], [1.368, 0.836, 20.219], [0.241, 4.275, 14.404], [10.423, 2.127, 19.575], [6.026, 2.702, 16.153], [6.688, 10.288, 21.997], [8.441, 9.966, 23.808], [6.469, 1.745, 19.465], [3.188, 5.032, 21.998], [4.409, 8.848, 19.804], [6.073, 8.216, 18.769], [10.185, 10.287, 21.986], [7.944, 2.3, 14.98], [3.183, 2.311, 21.802], [10.034, 6.785, 14.751], [4.938, 0.902, 22.288], [10.188, 8.814, 23.376], [1.436, 0.899, 22.275], [10.177, 2.315, 21.796], [1.768, 8.678, 19.646], [1.826, 2.953, 18.896], [8.792, 6.388, 20.179], [8.436, 2.273, 23.76], [4.938, 6.15, 22.287], [4.155, 2.212, 15.819], [3.189, 8.813, 23.38], [6.698, 7.566, 21.801], [3.192, 7.559, 21.798], [3.19, 10.284, 21.99], [4.932, 4.711, 23.818], [1.477, 0.442, 12.55], [6.738, 10.155, 19.089], [1.438, 7.518, 23.746], [3.023, 0.331, 17.82], [0.653, 10.143, 14.282], [1.394, 4.908, 18.331], [8.448, 7.522, 23.758], [6.687, 5.038, 22.004], [4.704, 8.176, 14.972], [8.436, 0.906, 22.282], [1.437, 6.145, 22.279], [5.394, 4.892, 18.497], [4.931, 2.268, 23.764], [4.74, 1.007, 20.218], [4.943, 7.518, 23.756], [8.437, 4.716, 23.815], [10.187, 5.032, 21.994], [4.981, 6.312, 20.077], [6.693, 8.816, 23.386], [10.183, 3.562, 23.386], [1.439, 9.959, 23.801], [8.551, 9.54, 11.866], [8.98, 4.296, 16.783], [3.097, 2.251, 17.499], [7.018, 3.865, 19.26], [9.892, 1.576, 17.67], [3.082, 7.644, 16.06], [8.502, 1.367, 19.991], [6.409, 5.771, 11.647], [8.565, 2.674, 12.409], [8.976, 5.228, 12.735], [1.638, 3.612, 16.544], [9.839, 2.777, 15.954], [3.06, 10.316, 19.717], [5.854, 4.56, 16.547], [7.421, 8.696, 17.249], [3.883, 5.536, 13.354], [3.667, 6.898, 12.105], [3.549, 9.652, 11.869], [1.938, 9.026, 15.222], [7.653, 0.261, 13.173], [2.072, 4.224, 14.876], [0.961, 6.071, 12.53], [4.958, 2.789, 18.251]]}, "structure_after_r2SCAN": {"cell_angstrom": [10.5, 10.5, 29.0], "elements": "Si O Si O O O O O O Si O O O O Si Si O Si O Si O O O O Si O Si Si O O Si O O Si Si Si O O O Si O Si O O O Si Si Si Si O O O O O O O O O O O Si Si O O Si O O Si O O O O O O O Hf Hf O O Hf O O O Hf O O Hf O Hf O O Hf O Hf O O Hf Hf O O Hf O O Hf O O O O Hf Hf Hf O O O O O Hf O Hf O O O O O O O O Hf Hf O O O Hf Hf Hf O O O O O O Hf Hf O Sn O Sn O O Sn O Sn O O O Sn Sn O O Ga O O O O Ga O O", "tags": "00010100001101010001111001111001111101100101001000011001000111011110001111212111112121212121211111221211212122221112212222211211122122121222122211111111111111111111111", "positions_angstrom": [[9.522, 5.212, 6.404], [1.116, 10.161, 7.615], [8.882, 2.516, 6.397], [0.415, 3.993, 11.103], [2.77, 6.05, 5.572], [5.386, 4.572, 11.671], [8.828, 3.955, 5.62], [6.67, 3.954, 8.97], [2.35, 8.626, 5.69], [1.227, 9.735, 6.025], [10.072, 9.26, 12.91], [6.212, 6.308, 13.35], [7.623, 1.512, 6.13], [4.581, 8.375, 9.948], [9.323, 7.994, 6.344], [3.535, 4.563, 9.092], [2.025, 3.406, 5.309], [4.542, 7.228, 8.855], [2.175, 1.933, 7.36], [2.934, 0.702, 11.426], [8.442, 0.358, 10.641], [0.094, 1.248, 9.095], [10.251, 9.34, 9.714], [5.944, 7.46, 8.036], [6.15, 8.318, 6.656], [3.759, 4.004, 13.173], [6.291, 7.912, 13.737], [9.826, 7.801, 9.501], [2.633, 0.714, 9.782], [8.635, 5.38, 7.772], [1.447, 2.0, 5.903], [6.122, 2.614, 13.402], [6.013, 2.269, 10.938], [7.689, 1.989, 13.28], [9.407, 3.956, 11.631], [1.08, 5.484, 10.849], [1.71, 0.561, 5.182], [4.209, 3.146, 9.336], [6.175, 8.618, 12.16], [3.375, 7.465, 6.14], [9.518, 6.581, 5.562], [4.998, 2.99, 12.15], [7.717, 8.217, 6.236], [4.645, 5.721, 9.329], [3.365, 7.484, 7.765], [2.111, 4.739, 6.285], [10.576, 5.723, 13.48], [8.258, 4.146, 8.747], [6.875, 0.624, 7.296], [3.033, 4.495, 7.581], [9.944, 7.774, 7.85], [0.564, 1.602, 14.597], [9.887, 9.796, 15.765], [5.924, 9.937, 6.749], [8.842, 2.826, 7.995], [8.514, 7.79, 10.553], [4.935, 7.755, 5.685], [0.576, 4.932, 6.784], [10.242, 9.147, 5.656], [0.281, 6.546, 9.916], [9.347, 0.174, 9.317], [5.75, 2.662, 9.405], [5.98, 1.523, 8.289], [3.326, 5.965, 14.639], [4.581, 8.573, 11.547], [8.635, 4.469, 10.285], [7.832, 8.248, 14.019], [1.67, 0.915, 8.512], [10.326, 1.927, 6.025], [8.086, 10.448, 8.142], [2.426, 5.038, 10.138], [3.708, 2.046, 11.832], [7.177, 1.724, 17.028], [7.087, 6.569, 17.691], [1.623, 4.942, 23.325], [8.674, 5.389, 18.144], [8.628, 6.387, 21.795], [9.963, 7.04, 17.411], [10.293, 4.329, 18.892], [9.132, 8.038, 15.704], [1.554, 6.376, 19.591], [2.151, 6.999, 17.092], [6.871, 2.552, 21.319], [8.624, 10.653, 17.448], [1.616, 2.499, 23.262], [4.687, 7.565, 17.222], [3.372, 3.795, 22.901], [9.698, 9.652, 18.734], [6.873, 3.802, 22.906], [3.503, 5.272, 18.116], [5.126, 10.193, 23.322], [3.376, 7.332, 18.957], [10.37, 7.794, 21.304], [10.522, 7.988, 19.192], [1.552, 1.035, 19.735], [0.675, 4.317, 14.07], [10.59, 2.358, 19.153], [6.112, 2.878, 15.695], [6.876, 10.521, 21.508], [8.629, 10.199, 23.32], [6.646, 2.022, 19.007], [3.376, 5.266, 21.51], [4.586, 9.052, 19.214], [6.339, 8.392, 18.411], [10.373, 10.521, 21.498], [8.175, 2.592, 14.729], [3.371, 2.544, 21.314], [10.266, 6.838, 14.533], [5.126, 1.136, 21.8], [10.376, 9.048, 22.888], [1.624, 1.133, 21.787], [10.365, 2.548, 21.308], [1.968, 8.879, 19.125], [1.963, 3.228, 18.575], [8.908, 6.668, 19.701], [8.624, 2.506, 23.271], [5.126, 6.384, 21.798], [4.151, 2.581, 15.407], [3.377, 9.047, 22.892], [6.886, 7.8, 21.313], [3.38, 7.793, 21.309], [3.378, 10.517, 21.501], [5.12, 4.945, 23.33], [1.66, 0.45, 12.327], [6.962, 10.312, 18.694], [1.626, 7.751, 23.257], [3.181, 0.591, 17.355], [0.857, 10.24, 14.03], [1.466, 5.123, 17.897], [8.636, 7.756, 23.27], [6.875, 5.272, 21.516], [5.08, 8.367, 14.63], [8.624, 1.14, 21.793], [1.625, 6.379, 21.791], [5.55, 5.189, 17.916], [5.119, 2.502, 23.275], [4.915, 1.225, 19.72], [5.131, 7.752, 23.268], [8.625, 4.95, 23.326], [10.375, 5.266, 21.506], [5.216, 6.537, 19.598], [6.881, 9.049, 22.898], [10.371, 3.796, 22.897], [1.627, 10.193, 23.312], [8.338, 9.456, 12.052], [9.446, 4.589, 16.412], [3.243, 2.521, 17.186], [7.174, 4.114, 18.737], [10.039, 1.815, 17.25], [3.409, 7.734, 15.618], [8.653, 1.598, 19.527], [6.895, 5.957, 11.282], [8.695, 2.653, 12.179], [9.185, 5.22, 12.656], [1.87, 3.8, 16.2], [10.122, 2.996, 15.536], [3.231, 10.515, 19.227], [6.058, 4.749, 16.002], [7.627, 8.902, 16.799], [4.39, 5.749, 13.075], [3.913, 7.254, 12.135], [3.982, 10.011, 11.778], [2.221, 9.066, 14.845], [7.603, 0.41, 13.231], [2.568, 4.188, 14.54], [1.158, 6.159, 12.32], [5.104, 3.084, 17.813]]}, "run_times": ["melt and quench of 2 cells with the learned potential PET-MAD, 64 runs (167 atoms): 2,105 to 6,058 s each on 4 vCPUs (AMD EPYC, Intel Xeon).", "r²SCAN relaxation, 128 runs (167 atoms): 113 to 1,350 s each on 16 vCPUs (AMD EPYC, Intel Xeon).", "HSE06 single point, 4 runs (167 atoms): 551 to 1,048 s each on 16 vCPUs (Intel Xeon)."]}